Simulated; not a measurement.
{"formula": "Be4WO7", "space_group": "F-43m", "property": "Bader charges", "method": {"name": "r²SCAN, with Bader's analysis of the density", "program": "our DFT code", "known_error": "In our tests on over 100 crystals, our DFT code's and VASP's mean charges of an element differed by 0.01 e in the median, and by about 0.3 e at most, in perchlorates, where our DFT code's match a calculation with all the electrons."}, "notes": ["Sites are numbered by element in the order of the structure's list, and are given only where an element's atoms differ by 0.05 e or more.", "A Bader charge is not an oxidation state: in a salt it's usually smaller, and in an alloy it also counts how the atoms share the space.", "Our own script averages the atoms' charges, and gives any maximum of the density on a bond between two like atoms of a non-metal or metalloid to those atoms.", "The values leave out spin–orbit coupling.", "The remaining notes are on the crystal's structure and ground state.", "In a wide-gap oxide of Ti, V, Nb, Ta, Mo or W, the gap in r²SCAN is typically 0 to 15% below the measured edge of absorption, by our tests."], "values": {"mean_charges_e": {"Be": 1.76, "W": 3.25, "O": -1.47}, "charges_of_unlike_sites_e": {"O1": -1.75, "O2": -1.42}, "mean_basin_volumes_Å3": {"Be": 1.4, "W": 8.4, "O": 13.4}}, "structure": {"cell": {"a": 7.59}, "sites": [["Be", "16e", 0.3744, 0.3744, 0.3744], ["W", "4a", 0, 0, 0], ["O", "4c", 0.25, 0.25, 0.25], ["O", "24f", 0.2527, 0, 0]], "relaxed_in": "r²SCAN", "starting_structure": "a calculated one, made by putting other elements into a structure from the Materials Project or the Crystallography Open Database and relaxing it with the learned potential PET-OMat"}, "ground_state": {"method": "r²SCAN", "program": "our DFT code", "energy_above_hull_meV_per_atom": 36, "magnetic_order": "none"}, "run_times": {"this_property": ["Our DFT code, r²SCAN single point with Bader charges (12 atoms, 7×7×7 k-mesh): 12 s on 4 vCPUs (Intel Xeon)."]}}